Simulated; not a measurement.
{"material": "ZrO2 with Gd on 3.12% of the cation sites and Ta on 3.12% of the cation sites, stress-free", "series": ["Fluorite oxides with 1 Gd on cation sites and 1 Ta on cation sites, in a cell of 32 formula units, stress-free: the host changes", "ZrO2 with 1 X on cation sites and 1 Ta on cation sites, in a cell of 32 formula units, stress-free: the element X changes", "ZrO2 with n Gd on cation sites and n Ta on cation sites, in a cell of 32 formula units, stress-free: the number n changes"], "method": "Plane-wave PAW DFT in our DFT code, with static nuclei, in a neutral periodic cell of 32 formula units, Zr30GdTaO64. Structures were searched with the learned potential PET-MAD, which also proposed the steps, and relaxed on r²SCAN+rVV10's forces at the k-point (¼, ¼, ¼). Values in r²SCAN, PBEsol and LDA are each relaxed again in that functional, on its own lattice, and HSE06's are single points on the r²SCAN+rVV10 structures. Energies, gaps and charges are taken on four k-points that include Γ, after a search for lower electronic states, which also tries spin in the main method, and in the others if the gap is narrow. A gap is between the last filled and the first empty level there, a defect's included. The smooth cutoff is centred at 570 eV, or 510 eV in HSE06. The cell's edges are free and its angles held, but for the monoclinic phase's own. The polar phase's long axis is a, its polar and spacer layers alternate along b, and its polar axis is c. Space groups are those of the pure oxides. Each phase was tested for a plateau by relaxing its atoms further, towards 0.001 eV/Å, and then its cell if they moved, and any fall of over 0.5 meV per formula unit was kept. The cations are in one fixed quasi-random arrangement. The 4f shell of Gd is held in the core. VASP 6.6.1 repeated the r²SCAN+rVV10 points at (¼, ¼, ¼) and 600 eV. Coordinations are Hoppe's effective ones, with their weighted bond lengths. The search for the tetragonal phase leans against forms in which Hf and Zr lose their eighth bond, and of two searches for a sevenfold phase, one that keeps it whole is preferred to one that half collapses. Two cells' levels are lined up by the mean electrostatic potential at their O atoms. There is no vibrational, surface or interface energy.", "known_errors": ["The checks against measurements give mean differences, for r²SCAN+rVV10 unless another method is named. Our marks were set beforehand. A value's is in brackets, and changes between compositions or stresses have to be within 50% of their size, with 80% going the right way.", "The polar phase's lattice constants, against measured ones of HfO2 with Ce, Y or Zr and of ZrO2: 0.6% off on 16 values (mark 1%). This met our marks.", "The HSE06 gap, against a film of Hf0.5Zr0.5O2: 6% too high on 1 value (mark 10%). This met our marks.", "The tetragonal phase's energy over the monoclinic's at 0 K, against the heats of that change in hot HfO2 and ZrO2: 28% too high on 2 values (mark 30%); the change is 98% off. This missed our marks.", "Whether the dopants with which one lab found a high remanent polarisation (Y, La, Sr, Ba, Nd, Sm and Er) favour polar over monoclinic HfO2, at 6.25%, more than those with a low one (Al, Ga, In, Mg, Co and Ni): 42 of 42 pairs go the right way. This met our marks. The order within either group wasn't tested.", "Which way HfO2's phases move with more Y, Sr, Ba, Mg or Ce, against experiment: 5 of 6 go the right way. This met our marks. The wrong one is Mg's.", "Other dopants weren't checked, nor the effects of vacancies or strain.", "VASP's r²SCAN+rVV10 differs by 6% on 23 energies (of 36 meV per formula unit on average).", "In undoped crystals, on 33 energies (of 47 meV per formula unit on average), the differences from the RPA are 6% for r²SCAN+rVV10, 33% for r²SCAN, 13% for PBEsol, 35% for LDA and 50% for HSE06.", "A doped cell's stress-free phases are searched twice, the second time harder. So a lower form may remain.", "Another quasi-random arrangement of the dopants changed 84 energies between phases by 24% on average, and 28 meV per formula unit at most."], "energy_over_the_polar_phase_meV_per_formula_unit": {"monoclinic (P2₁/c)": {"r²SCAN+rVV10": -30.3, "r²SCAN": -45.9, "PBEsol": -48.7, "LDA": -35.9, "HSE06": -57.0, "r²SCAN+rVV10 in VASP": -31.6, "methods_agree_on_the_sign": "yes"}, "antipolar orthorhombic (Pbca)": {"r²SCAN+rVV10": -14.6, "r²SCAN": -10.3, "PBEsol": -11.8, "LDA": -14.1, "HSE06": -7.6, "r²SCAN+rVV10 in VASP": -14.5, "methods_agree_on_the_sign": "yes"}, "tetragonal (P4₂/nmc)": {"r²SCAN+rVV10": 23.5, "r²SCAN": 26.7, "PBEsol": 23.2, "LDA": 8.0, "HSE06": 28.4, "r²SCAN+rVV10 in VASP": 23.4, "methods_agree_on_the_sign": "yes"}}, "lowest_of_these": {"r²SCAN+rVV10": "monoclinic", "r²SCAN": "monoclinic", "PBEsol": "monoclinic", "LDA": "monoclinic", "HSE06": "monoclinic", "r²SCAN+rVV10 in VASP": "monoclinic"}, "r²SCAN+rVV10_over_the_polar_phase_in_two_other_quasi_random_arrangements_searched_once_meV_per_formula_unit": [{"monoclinic": -31.4, "antipolar": -14.3, "tetragonal": 17.5}, {"monoclinic": -31.9, "antipolar": -13.5, "tetragonal": 23.1}], "changes": {"from": "ZrO2, stress-free", "the monoclinic (P2₁/c) phase's energy over the polar phase's, in meV per formula unit": {"r²SCAN+rVV10": 3.9, "r²SCAN": 4.5, "PBEsol": 4.0, "LDA": 3.6, "HSE06": 5.7, "methods_agree_on_the_sign": "yes"}, "the antipolar orthorhombic (Pbca) phase's energy over the polar phase's, in meV per formula unit": {"r²SCAN+rVV10": -0.8, "r²SCAN": -0.3, "PBEsol": -0.6, "LDA": -0.9, "HSE06": -0.2, "methods_agree_on_the_sign": "too close to tell"}, "the tetragonal (P4₂/nmc) phase's energy over the polar phase's, in meV per formula unit": {"r²SCAN+rVV10": -3.3, "r²SCAN": -3.7, "PBEsol": -2.8, "LDA": -2.1, "HSE06": -3.3, "methods_agree_on_the_sign": "yes"}, "the polar phase's gap, in eV": {"r²SCAN+rVV10": -0.26, "r²SCAN": -0.25, "PBEsol": -0.23, "LDA": -0.27, "HSE06": -0.27, "methods_agree_on_the_sign": "yes"}, "the polar phase's last filled and first empty levels, in eV": {"HSE06": [0.02, -0.25]}}, "phases": {"polar orthorhombic (Pca2₁)": {"search": "PET-MAD relaxed 51 starts, of which 51 kept this phase, and r²SCAN+rVV10 refined 2.", "r²SCAN+rVV10": {"a_b_c_A": [5.277, 5.068, 5.09], "volume_per_cation_site_A3": 34.03, "by_element": {"Gd": {"coordination": 6.8, "bond_A": 2.29, "bader_charge_e": 2.21}, "Zr": {"coordination": 6.7, "bond_A": 2.146, "bader_charge_e": 2.69}, "Ta": {"coordination": 6.5, "bond_A": 2.046, "bader_charge_e": 3.04}, "O": {"coordination": 3.4, "bond_A": 2.144, "bader_charge_e": -1.34}}, "mean_anion_shifts_from_fluorite_A": {"tetragonal_along_a": 0.358, "polar_along_c": 0.287, "antipolar_along_c": 0.281}, "rms_shift_from_the_pure_phase_A": 0.06}, "r²SCAN": {"a_b_c_A": [5.293, 5.079, 5.105]}, "PBEsol": {"a_b_c_A": [5.262, 5.058, 5.078]}, "LDA": {"a_b_c_A": [5.218, 5.023, 5.037]}, "gap_eV": {"r²SCAN+rVV10": 4.14, "r²SCAN": 4.15, "PBEsol": 3.64, "LDA": 3.63, "HSE06": 5.25}}, "monoclinic (P2₁/c)": {"search": "PET-MAD relaxed 51 starts, of which 51 kept this phase, and r²SCAN+rVV10 refined 2.", "r²SCAN+rVV10": {"a_b_c_A": [5.288, 5.132, 5.239], "angles_deg": [90.0, 90.0, 99.0], "volume_per_cation_site_A3": 35.1, "by_element": {"Gd": {"coordination": 6.8, "bond_A": 2.281, "bader_charge_e": 2.2}, "Zr": {"coordination": 6.7, "bond_A": 2.143, "bader_charge_e": 2.68}, "Ta": {"coordination": 6.6, "bond_A": 2.047, "bader_charge_e": 3.03}, "O": {"coordination": 3.4, "bond_A": 2.142, "bader_charge_e": -1.34}}}, "r²SCAN": {"a_b_c_A": [5.333, 5.159, 5.231], "angles_deg": [90.0, 90.0, 99.4]}, "PBEsol": {"a_b_c_A": [5.298, 5.133, 5.217], "angles_deg": [90.0, 90.0, 99.5]}, "LDA": {"a_b_c_A": [5.239, 5.09, 5.188], "angles_deg": [90.0, 90.0, 99.4]}, "gap_eV": {"r²SCAN+rVV10": 4.07, "r²SCAN": 4.03, "PBEsol": 3.51, "LDA": 3.54, "HSE06": 5.15}, "last_filled_and_first_empty_levels'_shifts_from_the_polar_phase_eV": {"HSE06": [-0.02, -0.13]}}, "antipolar orthorhombic (Pbca)": {"search": "PET-MAD relaxed 51 starts, of which 51 kept this phase, and r²SCAN+rVV10 refined 2.", "r²SCAN+rVV10": {"a_b_c_A": [5.264, 5.038, 5.089], "volume_per_cation_site_A3": 33.75, "by_element": {"Gd": {"coordination": 6.9, "bond_A": 2.294, "bader_charge_e": 2.21}, "Zr": {"coordination": 6.8, "bond_A": 2.15, "bader_charge_e": 2.69}, "Ta": {"coordination": 6.7, "bond_A": 2.051, "bader_charge_e": 3.04}, "O": {"coordination": 3.4, "bond_A": 2.146, "bader_charge_e": -1.34}}}, "r²SCAN": {"a_b_c_A": [5.273, 5.052, 5.104]}, "PBEsol": {"a_b_c_A": [5.252, 5.028, 5.078]}, "LDA": {"a_b_c_A": [5.214, 4.993, 5.036]}, "gap_eV": {"r²SCAN+rVV10": 4.15, "r²SCAN": 4.14, "PBEsol": 3.64, "LDA": 3.65, "HSE06": 5.27}, "last_filled_and_first_empty_levels'_shifts_from_the_polar_phase_eV": {"HSE06": [-0.13, -0.12]}}, "tetragonal (P4₂/nmc)": {"search": "PET-MAD relaxed 51 starts, of which 51 kept this phase, and r²SCAN+rVV10 refined 6.", "r²SCAN+rVV10": {"a_b_c_A": [5.21, 5.092, 5.087], "volume_per_cation_site_A3": 33.74, "by_element": {"Gd": {"coordination": 7.7, "bond_A": 2.325, "bader_charge_e": 2.22}, "Zr": {"coordination": 6.7, "bond_A": 2.154, "bader_charge_e": 2.7}, "Ta": {"coordination": 4.4, "bond_A": 1.935, "bader_charge_e": 3.0}, "O": {"coordination": 3.3, "bond_A": 2.151, "bader_charge_e": -1.35}}, "rms_shift_from_the_pure_phase_A": 0.08, "share_of_Hf_and_Zr_with_eight_bonds_of_those_that_vacancies_allow": 1}, "r²SCAN": {"a_b_c_A": [5.237, 5.102, 5.098]}, "PBEsol": {"a_b_c_A": [5.187, 5.079, 5.074]}, "LDA": {"a_b_c_A": [5.116, 5.043, 5.036]}, "gap_eV": {"r²SCAN+rVV10": 4.44, "r²SCAN": 4.45, "PBEsol": 3.94, "LDA": 3.9, "HSE06": 5.57}, "last_filled_and_first_empty_levels'_shifts_from_the_polar_phase_eV": {"HSE06": [-0.18, 0.14]}}, "non-polar orthorhombic (Pbcn)": {"search": "PET-MAD relaxed 51 starts, of which 51 kept this phase, and r²SCAN+rVV10 refined 2.", "not_found": "In r²SCAN+rVV10 it relaxed to a structure nearer to the tetragonal phase. It ended 0.08 Å rms from the pure tetragonal phase, with 0 atoms over 0.7 Å from its sites, and 4% of the way to the polar phase. That end lies at +23.5 meV per formula unit from the polar phase."}}, "r²SCAN+rVV10_structure_of_the_polar_phase": {"cell_A": [[10.553, 0.0, 0.0], [0.0, 10.135, 0.0], [0.0, 0.0, 10.18]], "fractional_positions": {"Gd": "0.0112 0.0063 0.0008", "Zr": "0.0162 0.0084 0.5004; 0.9846 0.2428 0.2517; 0.9861 0.2408 0.7503; 0.0150 0.5082 0.9999; 0.0155 0.5091 0.4996; 0.9831 0.7428 0.2521; 0.9837 0.7399 0.7491; 0.2352 0.0101 0.2515; 0.2353 0.0080 0.7488; 0.2638 0.2400 0.9970; 0.2653 0.2417 0.5004; 0.2349 0.5080 0.7509; 0.2679 0.7422 0.9980; 0.2657 0.7420 0.5009; 0.5151 0.0086 0.0008; 0.5158 0.0073 0.4998; 0.4863 0.2425 0.2520; 0.4848 0.2402 0.7505; 0.5155 0.5078 0.9995; 0.5158 0.5067 0.5006; 0.4843 0.7424 0.2484; 0.4860 0.7409 0.7492; 0.7350 0.0107 0.2493; 0.7346 0.0086 0.7504; 0.7644 0.2431 0.0013; 0.7665 0.2415 0.5016; 0.7339 0.5106 0.2501; 0.7346 0.5072 0.7487; 0.7662 0.7395 0.9968; 0.7644 0.7421 0.5006", "Ta": "0.2333 0.5101 0.2491", "O": "0.1376 0.1523 0.1316; 0.1163 0.1449 0.3774; 0.1343 0.1429 0.6237; 0.1248 0.1517 0.8704; 0.0709 0.4172 0.1887; 0.1880 0.4126 0.4211; 0.0686 0.4084 0.6766; 0.1843 0.4117 0.9327; 0.1411 0.6397 0.1291; 0.1175 0.6416 0.3731; 0.1355 0.6423 0.6245; 0.1160 0.6421 0.8760; 0.0725 0.9069 0.1955; 0.1872 0.9118 0.4362; 0.0661 0.9095 0.6818; 0.1920 0.9049 0.9238; 0.3839 0.1130 0.1265; 0.3665 0.1066 0.3768; 0.3848 0.1065 0.6252; 0.3679 0.1036 0.8759; 0.3142 0.3534 0.1870; 0.4351 0.3386 0.4329; 0.3162 0.3400 0.6805; 0.4320 0.3402 0.9314; 0.3806 0.6014 0.1286; 0.3595 0.6018 0.3708; 0.3850 0.6052 0.6238; 0.3677 0.6056 0.8749; 0.3199 0.8429 0.1776; 0.4346 0.8372 0.4296; 0.3188 0.8389 0.6796; 0.4389 0.8366 0.9322; 0.6323 0.1457 0.1262; 0.6160 0.1443 0.3758; 0.6347 0.1433 0.6256; 0.6135 0.1435 0.8763; 0.5666 0.4092 0.1798; 0.6844 0.4094 0.4302; 0.5664 0.4083 0.6797; 0.6817 0.4092 0.9297; 0.6324 0.6445 0.1256; 0.6129 0.6432 0.3759; 0.6343 0.6428 0.6253; 0.6173 0.6431 0.8748; 0.5671 0.9110 0.1820; 0.6841 0.9101 0.4302; 0.5662 0.9094 0.6794; 0.6847 0.9113 0.9314; 0.8766 0.1152 0.1330; 0.8669 0.1067 0.3780; 0.8855 0.1055 0.6260; 0.8590 0.1146 0.8714; 0.8202 0.3483 0.1797; 0.9355 0.3406 0.4319; 0.8180 0.3406 0.6798; 0.9372 0.3385 0.9340; 0.8852 0.6092 0.1247; 0.8648 0.6067 0.3754; 0.8842 0.6052 0.6238; 0.8660 0.5962 0.8743; 0.8198 0.8449 0.1762; 0.9344 0.8381 0.4324; 0.8151 0.8396 0.6790; 0.9289 0.8253 0.9230"}}, "run_times": ["one phase's search with PET-MAD, and its r²SCAN+rVV10 relaxations in our DFT code, 20 runs (96 atoms): 127 to 449 s each on 8 vCPUs (AMD EPYC).", "tighter r²SCAN+rVV10 relaxations of the phases in our DFT code, 12 runs (96 atoms): 48 to 455 s each on 8 vCPUs (AMD EPYC, Intel Xeon).", "r²SCAN+rVV10 single points in our DFT code, with a search for lower electronic states and Bader charges (96 atoms): 743 s on 16 vCPUs (AMD EPYC).", "the phases, bands and saddle relaxed again in r²SCAN, in our DFT code, with steps from PET-MAD (96 atoms): 2,051 s on 8 vCPUs (AMD EPYC).", "tighter r²SCAN relaxations of the phases in our DFT code (96 atoms): 344 s on 8 vCPUs (Intel Xeon).", "r²SCAN single points in our DFT code, with a search for lower electronic states (96 atoms): 252 s on 16 vCPUs (AMD EPYC).", "the phases, bands and saddle relaxed again in PBEsol, in our DFT code, with steps from PET-MAD (96 atoms): 1,188 s on 8 vCPUs (AMD EPYC).", "tighter PBEsol relaxations of the phases in our DFT code (96 atoms): 274 s on 8 vCPUs (Intel Xeon).", "PBEsol single points in our DFT code, with a search for lower electronic states (96 atoms): 259 s on 16 vCPUs (AMD EPYC).", "the phases, bands and saddle relaxed again in LDA, in our DFT code, with steps from PET-MAD (96 atoms): 1,716 s on 8 vCPUs (AMD EPYC).", "tighter LDA relaxations of the phases in our DFT code (96 atoms): 101 s on 8 vCPUs (AMD EPYC).", "LDA single points in our DFT code, with a search for lower electronic states (96 atoms): 213 s on 16 vCPUs (AMD EPYC).", "HSE06 single points in our DFT code, with a search for lower electronic states (96 atoms): 60 s on one H200.", "r²SCAN+rVV10 single points in our DFT code, with a search for lower electronic states, 3 runs (96 atoms): 121 to 140 s each on 16 vCPUs (AMD EPYC, Intel Xeon).", "HSE06 single points in our DFT code, with a search for lower electronic states (96 atoms): 74 s on one H100."]}